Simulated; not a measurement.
{"formula": "Cu2SnS3", "space_group": "Cc", "property": "relaxed structure and ground state", "method": {"name": "rVV10", "program": "VASP 6.6.1", "in_general": "The crystal is relaxed with density functional theory in VASP, a plane-wave PAW code, using rVV10, a nonlocal van der Waals functional, with spin. DFT starts from a learned potential's guess (PET-MAD or PET-OMat) where that lies near the starting structure, and from the starting structure too where the guess goes far. A few collinear magnetic orders are tried wherever a moment survives, and the relaxation keeps the starting symmetry unless such an order lowers it. All this is at 0 K, for perfectly ordered crystals, without zero-point energy, spin–orbit coupling or a Hubbard U. VASP gives the energies, forces and stresses, and our own optimiser moves the atoms and the cell, with the stress corrected for the finite cutoff."}, "structure": {"cell": {"a": 6.744, "b": 11.68, "c": 6.775, "beta": 109.69}, "sites": [["Cu", "4a", 0, 0.0811, 0], ["Cu", "4a", 0.0115, 0.2464, 0.4991], ["Sn", "4a", 0.0199, 0.4073, 0.0154], ["S", "4a", 0.3696, 0.0925, 0.1139], ["S", "4a", 0.3759, 0.2621, 0.6362], ["S", "4a", 0.4085, 0.4156, 0.1363]], "relaxed_in": "rVV10", "starting_structure": "a measured one from the Crystallography Open Database", "before_relaxation": {"space_group": "Cc", "cell": {"a": 6.656, "b": 11.525, "c": 6.658, "beta": 109.51}, "sites": [["Cu", "4a", 0, 0.0832, 0], ["Cu", "4a", 0.0045, 0.2475, 0.4996], ["Sn", "4a", 0.007, 0.4147, 0.0023], ["S", "4a", 0.3563, 0.0905, 0.0967], ["S", "4a", 0.3751, 0.2679, 0.6327], ["S", "4a", 0.4043, 0.4104, 0.1094]]}}, "values": {"volume_Å3_per_atom": 20.94, "density_g_per_cm3": 4.52, "formation_energy_eV_per_atom": -0.371, "band_gap_eV": 0.0, "magnetic_order": "none"}, "measured": ["Measured at an unlisted temperature: a = 6.656 Å, b = 11.525 Å, c = 6.658 Å and β = 109.51° (Kumar et al., Journal of Materials Chemistry A, 2021; COD 7246217). The relaxed volume is 4.4% larger. In the measured cell, the relaxed fractional coordinates put every atom within 0.14 Å of its measured place."], "notes_on_the_results": {"notes": ["Relaxed Cu₂SnS₃: space group Cc, 12 atoms in the primitive cell, 20.94 Å³ per atom, 4.52 g/cm³", "Neighbours: Cu1 has 4 S (1 at 2.31, 2 at 2.33 and 1 at 2.35 Å) [CuS₄ tetrahedron, angles 103 to 115°]. Cu2 has 4 S (3 at 2.32 and 1 at 2.36 Å) [CuS₄ tetrahedron, angles 107 to 114°]. Sn has 4 S at 2.46 to 2.57 Å [SnS₄ tetrahedron, angles 103 to 115°]. S1 has 2 Cu at 2.35 and 2.36 Å and 2 Sn at 2.56 and 2.57 Å. S2 has 3 Cu (2 at 2.32 and 1 at 2.33 Å) and 1 Sn at 2.46 Å. S3 has 3 Cu (1 at 2.31, 1 at 2.32 and 1 at 2.33 Å) and 1 Sn at 2.47 Å. The shortest Cu–Sn distance is 3.76 Å and Cu–Cu 3.83 Å.", "Formation energy: −0.371 eV per atom, from fcc Cu (space group Fm-3m), grey Sn (space group Fd-3m) and orthorhombic S₈ (space group Fddd).", "Magnetism: no moments. No lower state came from starting with parallel spins.", "Band gap (rVV10): none, or under 0.05 eV, as the valence and conduction bands touch or nearly do. The density of states at the Fermi level, averaged over about 0.1 eV, is 0.05 per eV per atom."]}, "run_times": {"this_calculation": ["VASP, rVV10 single point, 5 runs (12 atoms): from 73 s (3×3×3 k-mesh, spin-polarised, light settings) to 3.7 min (192 k-points) on 16 vCPUs, summing to 12 min.", "The learned potential PET-OMat, finite-difference Hessian to precondition DFT's relaxation (12 atoms): 11 s on 4 vCPUs (AMD EPYC).", "VASP, rVV10 relaxation (12 atoms, 84 k-points, 3 steps): 5.5 min on 16 vCPUs (AMD EPYC).", "VASP, rVV10 single point with band energies (12 atoms, 192 k-points, bands at 661 k-points): 19 min on 16 vCPUs (Intel Xeon).", "Together these used 9.7 vCPU-hours."]}}